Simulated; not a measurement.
{"formula": "IrAl3", "space_group": "P4_2/mnm", "property": "band gap", "method": {"name": "HSE06, without phonons or spin–orbit coupling, but for the values that name the coupling", "program": "dft", "known_error": "In our tests HSE06 closed several narrow gaps, of up to 0.3 eV, and an optical one of 0.75 eV. A zero can also be false where the real crystal has a lower symmetry."}, "caution": "The crystal's structure or ground state is in some doubt; see the notes after the results.", "values": {"band_gap_eV": 0.0, "band_gap_with_spin_orbit_eV": 0.0}, "structure": {"cell": {"a": 6.562, "c": 6.366}, "sites": [["Ir", "4f", 0.1546, 0.1546, 0], ["Al", "4c", 0, 0.5, 0], ["Al", "8j", 0.3597, 0.3597, 0.2376]], "relaxed_in": "r²SCAN", "starting_structure": "a guess, made by putting other elements into a known structure and scaling its cell"}, "ground_state": {"method": "r²SCAN", "program": "dft", "energy_above_hull_meV_per_atom": 133, "band_gap_eV": 0.0, "band_gap_with_spin_orbit_eV": 0.0, "magnetic_order": "none"}, "notes_on_the_results": {"notes": ["The valence and conduction bands overlap, by at least 0.13 eV.", "When HSE06 is made self-consistent with spin–orbit coupling, any gap is still under 0.05 eV.", "The remaining notes are on the crystal's structure and ground state.", "The crystal lies 133 meV per atom above another structure of this formula, one from the Materials Project in space group P6_3/mmc."]}, "run_times": {"this_property": ["HSE06 single point with band energies (16 atoms, 54 k-points, bands at 1 k-point): 16 s on 16 vCPUs (Intel Xeon).", "HSE06+SOC single point (16 atoms, 54 k-points): 59 s on 16 vCPUs (AMD EPYC).", "Together these used 20 vCPU-minutes."]}}